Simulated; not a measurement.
{"formula": "C2H6CdO6", "space_group": "P2_1/c", "property": "band gap", "method": {"name": "HSE06, without phonons or spin–orbit coupling, but for the values that name the coupling", "program": "dft"}, "structure": {"cell": {"a": 8.921, "b": 7.208, "c": 9.662, "beta": 97.39}, "sites": [["Cd", "2a", 0, 0, 0], ["Cd", "2d", 0.5, 0, 0.5], ["H", "4e", 0.0493, 0.1508, 0.2792], ["H", "4e", 0.1679, 0.0402, 0.6253], ["H", "4e", 0.2095, 0.1002, 0.2335], ["H", "4e", 0.2606, 0.6323, 0.4482], ["H", "4e", 0.3, 0.0783, 0.9763], ["H", "4e", 0.4157, 0.7655, 0.7539], ["C", "4e", 0.1647, 0.5977, 0.076], ["C", "4e", 0.4744, 0.1774, 0.2012], ["O", "4e", 0.0545, 0.7012, 0.0909], ["O", "4e", 0.1061, 0.1378, 0.1987], ["O", "4e", 0.2309, 0.5051, 0.4182], ["O", "4e", 0.2716, 0.6425, 0.0085], ["O", "4e", 0.4069, 0.0702, 0.275], ["O", "4e", 0.4228, 0.2242, 0.0786]], "relaxed_in": "r²SCAN+rVV10", "starting_structure": "a calculated one from the Materials Project"}, "values": {"band_gap_eV": 6.56, "gap_type": "direct", "valence_top_at": "Γ", "conduction_bottom_at": "Γ", "least_direct_gap_eV": 6.56, "band_gap_with_spin_orbit_eV": 6.55}, "ground_state": {"method": "r²SCAN+rVV10", "program": "dft", "energy_above_hull_meV_per_atom": 91, "band_gap_eV": 5.23, "magnetic_order": "none"}, "notes_on_the_results": {"notes": ["The gap with spin–orbit coupling is HSE06's, less the 0.01 eV that the coupling takes from the gap in r²SCAN on this structure."], "on_the_method": {"known_error": "In our tests on 19 crystals other than halides to which it gave over 6 eV, HSE06 missed the measured gap, mostly an edge of absorption, by 0.65 eV on average, and was usually too narrow."}}, "run_times": {"this_property": ["HSE06 single point with band energies (60 atoms, 12 k-points, bands at 8 k-points): 44 s on 16 vCPUs (AMD EPYC).", "r²SCAN single point, 2 runs (60 atoms): 8 s (18 k-points) and 17 s (75 k-points) on 16 vCPUs (AMD EPYC).", "r²SCAN single point with band energies, 2 runs (60 atoms, 18 k-points): 13 s (bands at 21 k-points) and 27 s (bands at 68 k-points) on 16 vCPUs (AMD EPYC).", "r²SCAN+SOC single point with band energies (60 atoms, 18 k-points, with a search for the band edges over many further k-points): 38 s on 16 vCPUs (AMD EPYC).", "Together these used 39 vCPU-minutes.", "Of these, the runs added for a study of the band edges with spin–orbit coupling (methods run: r²SCAN, r²SCAN+SOC) used 27 vCPU-minutes.", "A calculation may also rest on runs that weren't added for it."]}}